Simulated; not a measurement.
{"formula": "K2HBr", "space_group": "Pnma", "property": "Bader charges", "method": {"name": "r²SCAN+rVV10, with Bader's analysis of the density", "program": "our DFT code", "known_error": "In our tests on over 100 crystals, our DFT code's and VASP's mean charges of an element differed by 0.01 e in the median, and by about 0.3 e at most, in perchlorates, where our DFT code's match a calculation with all the electrons."}, "notes": ["A Bader charge is not an oxidation state: in a salt it's usually smaller, and in an alloy it also counts how the atoms share the space.", "Our own script averages the atoms' charges, and gives any maximum of the density on a bond between two like atoms of a non-metal or metalloid to those atoms.", "The remaining notes are on the crystal's structure and ground state.", "The gap in r²SCAN+rVV10 is typically 20 to 30% too narrow, by our tests."], "values": {"mean_charges_e": {"K": 0.81, "H": -0.78, "Br": -0.84}, "mean_basin_volumes_Å3": {"K": 22.9, "H": 22.2, "Br": 47.0}}, "structure": {"cell": {"a": 7.403, "b": 4.379, "c": 14.198}, "sites": [["K", "4c", 0.1499, 0.25, 0.2473], ["K", "4c", 0.2116, 0.25, 0.5158], ["H", "4c", 0.4119, 0.25, 0.1093], ["Br", "4c", 0.1006, 0.25, 0.8648]], "relaxed_in": "r²SCAN+rVV10", "starting_structure": "a calculated one from the Alexandria database"}, "ground_state": {"method": "r²SCAN+rVV10", "program": "our DFT code", "energy_above_hull_meV_per_atom": 19, "magnetic_order": "none"}, "run_times": {"this_property": ["Our DFT code, r²SCAN+rVV10 single point with Bader charges (16 atoms, 84 k-points): 13 s on 16 vCPUs (Intel Xeon)."]}}